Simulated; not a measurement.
{"formula": "KMgInI4", "space_group": "P2_1/m", "property": "orbital make-up of the electronic states", "method": {"name": "r²SCAN+rVV10, with Löwdin's projections of the states", "program": "our DFT code", "known_error": "In our tests on 61 crystals, our DFT code and VASP agreed within 0.05 eV on a centre and 1 point on a share nine times in ten, but another choice of orbitals often changes a share by 10 to 60% of itself, and typically moves a centre by 0.1 eV, or by 0.3 for an early metal's d and 0.7 for a metal's p."}, "notes": ["Our DFT code projects the states on free atoms' orbitals, made orthogonal by Löwdin's method, and our own script averages over energy, so counts and shares are approximate.", "A shell's centre is the mean energy of the middle 80% of its filled states, over all its element's atoms, and its marks are the means around their 10% and 90% points. Its count includes its share of the bonds, so a formally empty shell has one too.", "Energies are from the valence-band top, and states are counted down to −17 eV. A shell may have gaps between its marks, so its centre is a mean and needn't be a level. Weight in a distant band can pull a mark far out, and the centre too.", "The shares of the highest filled and the lowest empty state are means over any states that are degenerate with them. Those within 0.3 eV can differ, since a flatter band nearby can outweigh that state.", "The rest of the states lies in shells that aren't named, such as most elements' outer s, or in no orbital, as between the atoms. Most metals' empty p shells aren't projected on, so their neighbours' counts and shares take in part of that weight.", "These states are calculated without spin–orbit coupling, which would split I 5p and In 5p.", "The remaining notes are on the crystal's structure and ground state.", "The gap of a halide in r²SCAN+rVV10 is typically 25 to 35% too narrow, by our tests."], "structure": {"cell": {"a": 7.814, "b": 8.081, "c": 9.485, "beta": 107.59}, "sites": [["K", "2e", 0.2459, 0.25, 0.0617], ["Mg", "2e", 0.7733, 0.25, 0.6924], ["In", "2e", 0.2252, 0.25, 0.5537], ["I", "2e", 0.5732, 0.25, 0.8813], ["I", "2e", 0.5784, 0.25, 0.4029], ["I", "4f", -0.0089, 0.0073, 0.2432]], "relaxed_in": "r²SCAN+rVV10", "starting_structure": "a calculated one from the Alexandria database"}, "values": {"filled_shells": {"K 3p": {"electrons_per_atom": 6.0, "centre_eV": -13.5, "lower_mark_eV": -13.5, "upper_mark_eV": -13.5}, "In 5s": {"electrons_per_atom": 2.0, "centre_eV": -2.59, "lower_mark_eV": -4.1, "upper_mark_eV": -0.2}, "In 5p": {"electrons_per_atom": 1.0, "centre_eV": null, "lower_mark_eV": null, "upper_mark_eV": -1.4}, "I 5p": {"electrons_per_atom": 5.6, "centre_eV": -1.82, "lower_mark_eV": -3.2, "upper_mark_eV": -0.9}}, "shares_within_0.3_eV_of_the_valence_band_top_percent": {"I 5p": 63, "In 5s": 35, "the rest": 2}, "shares_within_0.3_eV_of_the_conduction_band_bottom_percent": {"In 5p": 74, "I 5p": 8, "the rest": 18}, "shares_of_the_highest_filled_state_percent": {"I 5p": 65, "In 5s": 33, "the rest": 1}, "shares_of_the_lowest_empty_state_percent": {"In 5p": 80, "I 5p": 6, "the rest": 14}}, "ground_state": {"method": "r²SCAN+rVV10", "program": "our DFT code", "energy_above_hull_meV_per_atom": 45, "magnetic_order": "none"}, "notes_on_the_results": {"notes": ["Part of In 5p lies far down, among the s bands, which pull its lower mark down to −12.0 eV, and can pull its centre too, which comes out at −3.43 eV, so neither is given as a value.", "The highest energy at which K 3p holds most of the states is −13.45 eV, and the next band begins 1.05 eV above that."]}, "run_times": {"this_property": ["Our DFT code, r²SCAN+rVV10 single point with density of states (14 atoms, 36 k-points, 336-point k-mesh for the density of states): 67 s on 16 vCPUs (Intel Xeon)."]}}